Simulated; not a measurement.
{"formula": "InGaTe2", "space_group": "I4/mcm", "property": "surface energy and work function", "of": {"face": "(1 0 0)", "termination": "Te, with InGa at 1.44 Å beneath it as cut"}, "method": {"name": "r²SCAN+rVV10 on a slab", "program": "dft", "known_error": "In our r²SCAN tests, work functions were 0.2 eV too low on average and up to 0.7 (37 faces of 16 crystals), and five elements' mean surface energies within 21% of measurement; compounds' are untested."}, "notes": ["The surface stress is rough: in our test on one face of a metal, it went from 0.8 to 1.9 N/m with the mesh and the thickness.", "The cut breaks 14.1 In–Te (3.54 Å) bonds per nm², for the two new faces together.", "The slab is bare and stoichiometric. A learned potential (PET-OMat) chose its cut and starting positions, from which r²SCAN+rVV10 relaxed it, with its middle held. A reconstruction may have been missed, and no other thickness was tried.", "The values leave out spin–orbit coupling."], "caution": "Some of these results are doubtful; see the notes after them.", "values": {"surface_energy_J_per_m2": 0.31, "work_function_eV": null, "tensile_surface_stress_averaged_over_directions_N_per_m": 0.3, "outer_atoms_move_out_from_slab_middle_A": {"Te": -0.04}}, "structure": {"cell": {"a": 8.41, "c": 6.743}, "sites": [["In", "4a", 0, 0, 0.25], ["Ga", "4b", 0, 0.5, 0.25], ["Te", "8h", 0.1717, 0.6717, 0]], "relaxed_in": "r²SCAN+rVV10", "starting_structure": "a calculated one from the Materials Project", "slab": {"atoms": 24, "thickness_A": 12.6, "surface_cell": {"a": 6.74, "b": 8.41, "gamma": 90.0}}}, "ground_state": {"method": "r²SCAN+rVV10", "program": "dft", "energy_above_hull_meV_per_atom": 79, "magnetic_order": "none"}, "notes_on_the_results": {"notes": ["The crystal has next to no gap, but the slab has one of 0.32 eV, and its Fermi level is taken at the middle of that. So its levels are unreliable, and aren't given as values.", "The atoms of so soft a crystal can stay where the learned potential left them, with forces under the limit, so the outer atoms' moves are unsure.", "The remaining notes are on the crystal's structure and ground state.", "The ground state's bands, in r²SCAN+rVV10, touch or overlap only slightly, and that functional can close a real gap."]}, "run_times": {"this_property": ["The learned potential PET-OMat, first guess at the structure, which DFT may not use (8 atoms): 10 s on 4 vCPUs (AMD EPYC).", "The learned potential PET-OMat, screening and relaxations of candidate slabs, 3 runs (at most 112 atoms): from 42 s (1 face) to 4.7 min (13 faces) on 16 vCPUs (AMD EPYC), summing to 6.4 min.", "r²SCAN+rVV10 relaxation in a fixed cell, 3 runs (24 atoms, cell with vacuum): from 31 s (30 k-points, 4 steps) to 84 s (36 k-points, 7 steps) on 16 vCPUs (AMD EPYC), summing to 2.8 min.", "r²SCAN+rVV10 single point, 6 runs: from 18 s (8 atoms, 832 k-points) to 60 s (24 atoms, 72 k-points, cell with vacuum) on 16 vCPUs (AMD EPYC), summing to 3.9 min.", "r²SCAN+rVV10 single point with band energies, 3 runs (24 atoms, cell with vacuum): from 59 s (64 k-points, bands at 20 k-points) to 1.8 min (72 k-points, bands at 20 k-points) on 16 vCPUs (AMD EPYC), summing to 3.7 min.", "Together these used 4.5 vCPU-hours.", "These runs were for 3 cuts of its faces together."]}}